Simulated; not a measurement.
{"material": "ZrO2 with Sc on 12.5% of the cation sites and F on 6.25% of the anion sites, stress-free", "series": ["Fluorite oxides with 4 Sc on cation sites and 4 F on anion sites, in a cell of 32 formula units, stress-free: the host changes", "ZrO2 with 4 X on cation sites and 4 F on anion sites, in a cell of 32 formula units, stress-free: the element X changes", "ZrO2 with n Sc on cation sites and n F on anion sites, in a cell of 32 formula units, stress-free: the number n changes"], "method": "Plane-wave PAW DFT in our DFT code, with static nuclei, in a neutral periodic cell of 32 formula units, Zr28Sc4O60F4. Structures were searched with the learned potential PET-MAD, which also proposed the steps, and relaxed on r²SCAN+rVV10's forces at the k-point (¼, ¼, ¼). Values in r²SCAN, PBEsol and LDA are each relaxed again in that functional, on its own lattice, and HSE06's are single points on the r²SCAN+rVV10 structures. Energies, gaps and charges are taken on four k-points that include Γ, after a search for lower electronic states, which also tries spin in the main method, and in the others if the gap is narrow. A gap is between the last filled and the first empty level there, a defect's included. The smooth cutoff is centred at 570 eV, or 510 eV in HSE06. The cell's edges are free and its angles held. The polar phase's long axis is a, its polar and spacer layers alternate along b, and its polar axis is c. Space groups are those of the pure oxides. The starting state was tested for a plateau by relaxing its atoms further, towards 0.001 eV/Å, and then its cell if they moved, and any fall of over 0.5 meV per formula unit was kept. The reversed states and any minimum on a route weren't tested so. The cations are in one fixed quasi-random arrangement. Coordinations are Hoppe's effective ones, with their weighted bond lengths. The dopants' and vacancies' sites aren't searched again in the reversed state, so it can differ in energy. Uniform reversal is a climbing elastic band on which the rows of anions along c are held in step, as is the ions' net shift along a and b. The atoms are otherwise free. A barrier is its top over the starting state. That top wasn't tested for a second unstable direction, so a lower way may lie beside it. The polarisation is half the charge that a reversal moves along c, by Berry phases. Those phases, and the images' and the reversed state's energies, are at (¼, ¼, ¼). The steepest slope is the field along c at which the band's own path would run downhill throughout. Nothing is relaxed in a field, so it only estimates the intrinsic coercive field. Real films switch by nuclei and moving walls, at lower fields. The free path holds no atoms, and its barrier depends on the cell's size. It was searched with PET-MAD, on which its way between the saddles rests. The other methods have only the saddle that is highest in the main one.", "known_errors": ["The checks against measurements give mean differences, for r²SCAN+rVV10 unless another method is named. Our marks were set beforehand. A value's is in brackets, and changes between compositions or stresses have to be within 50% of their size, with 80% going the right way.", "The polarisation by the tetragonal route, against spontaneous ones inferred from Y-doped HfO2 films: 12% off on 3 values (mark 20%). This met our marks.", "That polarisation, against √3 times the remanent one of (111) HfO2 films with Ce, Y or Zr: 2.1 times as large on 5 values (mark 20%); the changes are 46% off; 2 of 2 go the right way. This missed our marks. A remanent value counts only the part of a film that is polar and switches.", "The steepest slope of a uniform reversal's energy against its polarisation, on the route where it's least, against the coercive fields along c of (111) HfO2 films with Ce, Y or Zr: 7.7 times as large on 5 values (mark 50%). This missed our marks. Films switch by nuclei and moving walls.", "Barriers have no measured values. Other dopants weren't checked, nor the effects of vacancies or strain.", "VASP's r²SCAN+rVV10 differs by 4% on 22 barriers (of 74 meV per formula unit on average).", "In undoped crystals, on 24 barriers (of 106 meV per formula unit on average), the differences from the RPA are 5% for r²SCAN+rVV10, 7% for r²SCAN, 5% for PBEsol, 9% for LDA and 12% for HSE06.", "The free path is searched twice, the second time harder, and the lower sound one is kept. ", "Our DFT code warns that the Berry phases' mesh is coarse, but 2×2×4 k-points changed 15 polarisations by 0.3% at most.", "Another quasi-random arrangement of the dopants changed 48 uniform barriers by 11% on average, and 37 meV per formula unit at most."], "starting_state": {"r²SCAN+rVV10": {"a_b_c_A": [5.262, 5.055, 5.091], "volume_per_cation_site_A3": 33.85, "by_element": {"Sc": {"coordination": 6.9, "bond_A": 2.15, "bader_charge_e": 2.14}, "Zr": {"coordination": 6.7, "bond_A": 2.142, "bader_charge_e": 2.69}, "O": {"coordination": 3.4, "bond_A": 2.139, "bader_charge_e": -1.34}, "F": {"coordination": 2.9, "bond_A": 2.225, "bader_charge_e": -0.82}}, "mean_anion_shifts_from_fluorite_A": {"tetragonal_along_a": 0.354, "polar_along_c": 0.286, "antipolar_along_c": 0.287}}, "gap_eV": {"r²SCAN+rVV10": 4.45, "HSE06": 5.57}}, "uniform_reversal": {"by the tetragonal structure": {"motion": "The threefold oxygens go back through their fluorite sites, and the same layers end polar.", "barrier_meV_per_formula_unit": {"r²SCAN+rVV10": 51.9, "r²SCAN": 51.3, "PBEsol": 48.8, "LDA": 43.8, "HSE06": 50.1}, "polarisation_uC_per_cm2": {"r²SCAN+rVV10": 48.9, "r²SCAN": 47.2, "PBEsol": 49.5, "LDA": 51.2}, "steepest_slope_as_a_field_there_and_back_MV_per_cm": {"r²SCAN+rVV10": [13.8, 12.0], "r²SCAN": [13.8, 11.7], "PBEsol": [11.8], "LDA": [12.2, 11.3]}, "reversed_state's_energy_meV_per_formula_unit": {"r²SCAN+rVV10": 7.1, "r²SCAN": 7.2, "PBEsol": 5.9, "LDA": 5.6}, "r²SCAN+rVV10": {"tetragonal_minimum": "yes", "anions'_mean_travel_against_the_cations_A": 0.565, "effective_charge_of_an_anion_over_that_travel_e": -1.83, "images": {"charge_switched_uC_per_cm2": [0.0, 6.3, 12.6, 19.5, 27.8, 37.0, 46.9, 57.8, 68.2, 76.2, 83.8, 90.8, 97.8], "energy_meV_per_formula_unit": [0.0, 7.8, 25.1, 42.2, 49.1, 44.9, 41.2, 46.7, 51.9, 47.0, 32.2, 15.1, 7.1], "largest_force_left_eV_per_A": 0.04}}, "top": {"r²SCAN+rVV10": {"a_b_c_A": [5.228, 5.089, 5.096], "volume_per_cation_site_A3": 33.9, "by_element": {"Sc": {"coordination": 6.0, "bond_A": 2.118, "bader_charge_e": 2.14}, "Zr": {"coordination": 6.5, "bond_A": 2.141, "bader_charge_e": 2.7}, "O": {"coordination": 3.3, "bond_A": 2.136, "bader_charge_e": -1.35}, "F": {"coordination": 2.7, "bond_A": 2.202, "bader_charge_e": -0.82}}, "mean_anion_shifts_from_fluorite_A": {"tetragonal_along_a": 0.298, "polar_along_c": -0.099, "antipolar_along_c": -0.084}}, "gap_eV": {"r²SCAN+rVV10": 4.58, "HSE06": 5.72}}}, "with the layers changing roles": {"motion": "The spacer layers turn polar as the polar ones turn into spacers. Halfway is the Pbcn structure, or the tetragonal one where the antipolar shift vanishes.", "barrier_meV_per_formula_unit": {"r²SCAN+rVV10": 77.6, "r²SCAN": 74.0, "PBEsol": 75.2, "LDA": 77.4, "HSE06": 73.6}, "polarisation_uC_per_cm2": {"r²SCAN+rVV10": 49.9, "r²SCAN": 47.7, "PBEsol": 50.3, "LDA": 52.5}, "steepest_slope_as_a_field_there_and_back_MV_per_cm": {"r²SCAN+rVV10": [12.9, 6.5], "r²SCAN": [12.4, 5.8], "PBEsol": [12.8, 5.9], "LDA": [11.9, 6.0]}, "reversed_state's_energy_meV_per_formula_unit": {"r²SCAN+rVV10": 57.7, "r²SCAN": 56.4, "PBEsol": 58.4, "LDA": 60.9}, "antipolar_shift_near_halfway_A": {"r²SCAN+rVV10": 0.01, "r²SCAN": 0.0, "PBEsol": 0.0, "LDA": 0.0}, "r²SCAN+rVV10": {"anions'_mean_travel_against_the_cations_A": 0.555, "effective_charge_of_an_anion_over_that_travel_e": -1.9, "images": {"charge_switched_uC_per_cm2": [0.0, 4.2, 8.3, 13.2, 18.4, 25.1, 34.5, 49.4, 63.7, 77.5, 79.2, 83.0, 88.9, 94.0, 99.7], "energy_meV_per_formula_unit": [0.0, 2.8, 9.7, 22.2, 36.0, 48.2, 51.8, 47.1, 63.1, 77.6, 77.3, 74.8, 67.6, 61.0, 57.7], "largest_force_left_eV_per_A": 0.05}}, "top": {"r²SCAN+rVV10": {"a_b_c_A": [5.257, 5.092, 5.099], "volume_per_cation_site_A3": 34.13, "by_element": {"Sc": {"coordination": 6.0, "bond_A": 2.116, "bader_charge_e": 2.14}, "Zr": {"coordination": 6.3, "bond_A": 2.133, "bader_charge_e": 2.69}, "O": {"coordination": 3.2, "bond_A": 2.127, "bader_charge_e": -1.34}, "F": {"coordination": 3.4, "bond_A": 2.279, "bader_charge_e": -0.82}}, "mean_anion_shifts_from_fluorite_A": {"tetragonal_along_a": 0.32, "polar_along_c": -0.146, "antipolar_along_c": 0.134}}, "gap_eV": {"r²SCAN+rVV10": 4.54, "HSE06": 5.66}}}, "across the cation planes": {"motion": "The threefold oxygens go on through a plane of cations, by the Pbcm structure. That moves charge the opposite way to the other two routes.", "barrier_meV_per_formula_unit": {"r²SCAN+rVV10": 114.6, "r²SCAN": 124.3, "PBEsol": 117.4, "LDA": 117.2, "HSE06": 141.4}, "polarisation_uC_per_cm2": {"r²SCAN+rVV10": 62.5, "r²SCAN": 63.6, "PBEsol": 62.5, "LDA": 62.6}, "steepest_slope_as_a_field_there_and_back_MV_per_cm": {"r²SCAN+rVV10": [12.8, 12.8], "r²SCAN": [13.5, 13.5], "PBEsol": [13.2, 13.2], "LDA": [13.7, 13.7]}, "reversed_state's_energy_meV_per_formula_unit": {"r²SCAN+rVV10": -0.1, "r²SCAN": -0.1, "PBEsol": -0.1, "LDA": 0.0}, "r²SCAN+rVV10": {"anions'_mean_travel_against_the_cations_A": 0.702, "effective_charge_of_an_anion_over_that_travel_e": -1.88, "images": {"charge_switched_uC_per_cm2": [0.0, 8.5, 19.4, 32.3, 46.9, 62.6, 77.9, 92.7, 105.7, 116.6, 125.1], "energy_meV_per_formula_unit": [0.0, 8.1, 33.3, 68.1, 100.3, 114.5, 101.2, 68.2, 33.1, 8.0, -0.1], "largest_force_left_eV_per_A": 0.03}}, "top": {"r²SCAN+rVV10": {"a_b_c_A": [5.288, 4.994, 5.027], "volume_per_cation_site_A3": 33.19, "by_element": {"Sc": {"coordination": 6.0, "bond_A": 2.099, "bader_charge_e": 2.13}, "Zr": {"coordination": 6.1, "bond_A": 2.123, "bader_charge_e": 2.68}, "O": {"coordination": 3.1, "bond_A": 2.107, "bader_charge_e": -1.34}, "F": {"coordination": 2.1, "bond_A": 2.146, "bader_charge_e": -0.82}}, "mean_anion_shifts_from_fluorite_A": {"tetragonal_along_a": 0.365, "polar_along_c": 0.629, "antipolar_along_c": 0.629}}, "gap_eV": {"r²SCAN+rVV10": 4.49, "HSE06": 5.49}}}}, "easiest_uniform_route": {"r²SCAN+rVV10": "by the tetragonal structure", "r²SCAN": "by the tetragonal structure", "PBEsol": "by the tetragonal structure", "LDA": "by the tetragonal structure", "HSE06": "by the tetragonal structure"}, "lowest_free_path_found": {"search": "PET-MAD relaxed 14 paths, towards 3 reversed states. The one that was kept, by its r²SCAN+rVV10 top, began as the route across the cation planes, taken by single rows of oxygen. It has 5 high summits in PET-MAD, of which r²SCAN+rVV10 refined 1.", "barrier_meV_per_formula_unit": {"r²SCAN+rVV10": 44.1, "r²SCAN": 48.3, "PBEsol": 44.4, "LDA": 44.4, "HSE06": 54.2}, "PET-MAD": {"deepest_well_on_the_way_under_both_polar_states_meV_per_formula_unit": 10}, "r²SCAN+rVV10": {"barrier_eV_per_cell": 1.41, "barrier_over_the_lowest_uniform_one": 0.85, "rows_of_oxygen_at_the_top": {"under a fifth of the way": 5, "on their way": 3, "over four fifths of the way": 0}}, "top": {"r²SCAN+rVV10": {"a_b_c_A": [5.256, 5.022, 5.088], "volume_per_cation_site_A3": 33.58, "by_element": {"Sc": {"coordination": 6.8, "bond_A": 2.145, "bader_charge_e": 2.14}, "Zr": {"coordination": 6.6, "bond_A": 2.139, "bader_charge_e": 2.68}, "O": {"coordination": 3.4, "bond_A": 2.134, "bader_charge_e": -1.34}, "F": {"coordination": 2.6, "bond_A": 2.199, "bader_charge_e": -0.82}}, "mean_anion_shifts_from_fluorite_A": {"tetragonal_along_a": 0.359, "polar_along_c": 0.448, "antipolar_along_c": 0.453}}, "gap_eV": {"r²SCAN+rVV10": 4.39, "HSE06": 5.5}}}, "changes": {"from": "ZrO2, stress-free", "the barrier to uniform reversal by the tetragonal structure, in meV per formula unit": {"r²SCAN+rVV10": 9.7, "r²SCAN": 10.5, "PBEsol": 7.3, "LDA": 4.8, "HSE06": 9.0, "methods_agree_on_the_sign": "yes"}, "the barrier to uniform reversal with the layers changing roles, in meV per formula unit": "Not compared, as the two cases' bands pass by different structures halfway.", "the barrier to uniform reversal across the cation planes, in meV per formula unit": {"r²SCAN+rVV10": -14.5, "r²SCAN": -18.1, "PBEsol": -17.4, "LDA": -13.5, "HSE06": -22.4, "methods_agree_on_the_sign": "yes"}, "the barrier on the lowest free path found, in meV per formula unit": {"r²SCAN+rVV10": 1.9, "r²SCAN": 7.5, "PBEsol": 2.8, "LDA": 6.1, "methods_agree_on_the_sign": "too close to tell", "note": "The two paths lead to different reversed states, by different routes, which the methods can rank differently. The two paths differ in kind, as only one has its rows in step at its top."}, "the polarisation that reverses by the tetragonal structure, in μC/cm²": {"r²SCAN+rVV10": -4.8, "r²SCAN": -4.5, "PBEsol": -5.0, "LDA": -5.2, "methods_agree_on_the_sign": "yes"}, "the polarisation that reverses across the cation planes, in μC/cm²": {"r²SCAN+rVV10": -4.0, "r²SCAN": -4.2, "PBEsol": -3.7, "LDA": -3.5, "methods_agree_on_the_sign": "yes"}}, "r²SCAN+rVV10_structure_at_the_top_by_the_tetragonal_structure": {"cell_A": [[10.455, 0.0, 0.0], [0.0, 10.179, 0.0], [0.0, 0.0, 10.192]], "fractional_positions": {"Sc": "0.9927 0.0164 0.0430; 0.2441 0.5136 0.2809; 0.4977 0.5170 0.5304; 0.4970 0.7360 0.7738", "Zr": "0.9855 0.0061 0.5334; 0.0140 0.2444 0.2808; 0.0085 0.2433 0.7870; 0.9921 0.5024 0.0285; 0.9963 0.4969 0.5205; 0.0105 0.7543 0.2686; 0.0142 0.7373 0.7706; 0.2600 0.9960 0.2689; 0.2606 0.9950 0.7748; 0.2428 0.2361 0.0182; 0.2367 0.2415 0.5339; 0.2559 0.5004 0.7756; 0.2452 0.7422 0.0240; 0.2429 0.7416 0.5226; 0.5030 0.9942 0.0174; 0.4870 0.0073 0.5171; 0.5077 0.2382 0.2695; 0.4988 0.2567 0.7697; 0.5056 0.5093 0.0128; 0.5009 0.7384 0.2721; 0.7564 0.0016 0.2797; 0.7522 0.0190 0.7784; 0.7375 0.2516 0.0272; 0.7381 0.2524 0.5257; 0.7551 0.5041 0.2771; 0.7579 0.5127 0.7714; 0.7447 0.7499 0.0321; 0.7529 0.7456 0.5199", "O": "0.1473 0.1210 0.1559; 0.1042 0.1139 0.4063; 0.1395 0.1115 0.6561; 0.1085 0.1131 0.9077; 0.0860 0.3615 0.1301; 0.1635 0.3655 0.3916; 0.0847 0.3565 0.6343; 0.1594 0.3564 0.8819; 0.1427 0.6182 0.1441; 0.1026 0.6198 0.3953; 0.1437 0.6121 0.6466; 0.1068 0.6078 0.8944; 0.0986 0.8666 0.1243; 0.1664 0.8571 0.3711; 0.0833 0.8550 0.6204; 0.1699 0.8447 0.8655; 0.3990 0.1237 0.1430; 0.3547 0.1353 0.3964; 0.3921 0.1298 0.6472; 0.3541 0.1251 0.8958; 0.3409 0.3753 0.6445; 0.4008 0.3760 0.9030; 0.3951 0.6180 0.1432; 0.3559 0.6332 0.3937; 0.3883 0.6311 0.6462; 0.3597 0.6256 0.8948; 0.3488 0.8762 0.1288; 0.4138 0.8902 0.3737; 0.3376 0.8890 0.6199; 0.4169 0.8851 0.8761; 0.6463 0.1209 0.1533; 0.6028 0.1196 0.3990; 0.6393 0.1209 0.6492; 0.6018 0.1323 0.9000; 0.5770 0.3610 0.1274; 0.6618 0.3566 0.3706; 0.5880 0.3682 0.6300; 0.6549 0.3781 0.8823; 0.6442 0.6180 0.1457; 0.6082 0.6184 0.3936; 0.6449 0.6311 0.6454; 0.6117 0.6296 0.8969; 0.5978 0.8659 0.1441; 0.6567 0.8721 0.4004; 0.6723 0.8862 0.9008; 0.8918 0.1425 0.1593; 0.8520 0.1283 0.4085; 0.8904 0.1387 0.6565; 0.8553 0.1376 0.9059; 0.8288 0.4012 0.1174; 0.9113 0.3882 0.3714; 0.8327 0.3988 0.6184; 0.9105 0.3976 0.8708; 0.8949 0.6371 0.1466; 0.8565 0.6307 0.3966; 0.8993 0.6325 0.6437; 0.8584 0.6506 0.8923; 0.8477 0.8904 0.1340; 0.9094 0.8840 0.3860; 0.8302 0.8917 0.6388", "F": "0.3309 0.3643 0.1622; 0.4176 0.3871 0.3880; 0.5831 0.8751 0.6478; 0.9289 0.9014 0.8747"}}, "run_times": ["tighter r²SCAN+rVV10 relaxations of the phases in our DFT code, 14 runs (96 atoms): 52 to 156 s each on 8 vCPUs (AMD EPYC, Intel Xeon).", "one route's r²SCAN+rVV10 relaxations and elastic bands in our DFT code, with starts and steps from PET-MAD, 3 runs (96 atoms): 1,283 to 2,001 s each on 8 vCPUs (Intel Xeon).", "a search for paths with PET-MAD, and its r²SCAN+rVV10 saddles in our DFT code, 2 runs (96 atoms): 1,315 to 1,767 s each on 16 vCPUs (Intel Xeon).", "r²SCAN+rVV10 single points in our DFT code, with a search for lower electronic states and Bader charges (96 atoms): 1,773 s on 8 vCPUs (Intel Xeon).", "the phases, bands and saddle relaxed again in r²SCAN, in our DFT code, with steps from PET-MAD (96 atoms): 2,151 s on 8 vCPUs (Intel Xeon).", "tighter r²SCAN relaxations of the phases in our DFT code (96 atoms): 315 s on 8 vCPUs (Intel Xeon).", "r²SCAN single points in our DFT code, with a search for lower electronic states (96 atoms): 1,644 s on 8 vCPUs (Intel Xeon).", "the phases, bands and saddle relaxed again in PBEsol, in our DFT code, with steps from PET-MAD (96 atoms): 2,421 s on 8 vCPUs (Intel Xeon).", "tighter PBEsol relaxations of the phases in our DFT code (96 atoms): 414 s on 8 vCPUs (Intel Xeon).", "PBEsol single points in our DFT code, with a search for lower electronic states (96 atoms): 233 s on 8 vCPUs (Intel Xeon).", "the phases, bands and saddle relaxed again in LDA, in our DFT code, with steps from PET-MAD (96 atoms): 1,940 s on 8 vCPUs (Intel Xeon).", "tighter LDA relaxations of the phases in our DFT code (96 atoms): 328 s on 8 vCPUs (Intel Xeon).", "LDA single points in our DFT code, with a search for lower electronic states (96 atoms): 244 s on 8 vCPUs (Intel Xeon).", "HSE06 single points in our DFT code, with a search for lower electronic states (96 atoms): 3,567 s on 16 vCPUs (AMD EPYC 9755).", "r²SCAN+rVV10 single points in our DFT code, with a search for lower electronic states and Berry phases (96 atoms): 1,434 s on 8 vCPUs (AMD EPYC).", "r²SCAN single points in our DFT code, with a search for lower electronic states and Berry phases (96 atoms): 3,940 s on 8 vCPUs (Intel Xeon).", "PBEsol single points in our DFT code, with a search for lower electronic states and Berry phases (96 atoms): 729 s on 8 vCPUs (Intel Xeon).", "LDA single points in our DFT code, with a search for lower electronic states and Berry phases (96 atoms): 638 s on 8 vCPUs (Intel Xeon).", "r²SCAN+rVV10 single points in our DFT code, with a search for lower electronic states, 2 runs (96 atoms): 404 to 458 s each on 8 vCPUs (Intel Xeon)."]}